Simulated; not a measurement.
{"formula": "Ba2Y2O5", "space_group": "P4/mmm", "property": "elastic stiffness", "method": {"name": "r²SCAN, from the stresses under strains of about 1% with the atoms relaxed, at 0 K", "program": "dft", "known_error": "In our tests of r²SCAN on semiconductors and insulators without moments, the bulk modulus was typically 6% from the measured one (167 crystals), and the shear modulus 4%, mostly too high (57)."}, "notes": ["The constants are the independent ones, in Voigt's notation, with x along a and y in the plane of a and b.", "The remaining notes are on the crystal's structure and ground state.", "The gap in r²SCAN is typically 20 to 30% too narrow, by our tests."], "caution": "Some of these results are doubtful; see the notes after them.", "values": {"bulk_modulus_GPa": null, "shear_modulus_GPa": null, "young_modulus_GPa": null, "poisson_ratio": null, "elastically_stable": null, "elastic_constants_GPa": {"C11": 141, "C12": 139, "C13": 58.3, "C33": 122, "C44": 34.4, "C66": 73.1}, "density_g_per_cm3": 5.46}, "structure": {"cell": {"a": 4.388, "c": 8.414}, "sites": [["Ba", "1a", 0, 0, 0], ["Ba", "1b", 0, 0, 0.5], ["Y", "2h", 0.5, 0.5, 0.2504], ["O", "1c", 0.5, 0.5, 0], ["O", "4i", 0, 0.5, 0.2917]], "relaxed_in": "r²SCAN", "starting_structure": "a calculated one from the Open Quantum Materials Database"}, "ground_state": {"method": "r²SCAN", "program": "dft", "energy_above_hull_meV_per_atom": 103, "magnetic_order": "none"}, "notes_on_the_results": {"notes": ["Hill's mean would give a bulk modulus of 98.0 GPa and a shear modulus of 20.8 GPa. Those may be far off, and don't count as results, since a strain in the proportions ε₁ = 1, ε₂ = −1 costs too little to tell whether the crystal is mechanically stable.", "The remaining notes are on the crystal's structure and ground state.", "Another structure of this formula, one built by analogy in space group Pbam, lies 52 meV per atom below the crystal."]}, "run_times": {"this_property": ["r²SCAN relaxation in a fixed cell for the elastic constants, 2 runs (9 atoms, 128 k-points, 4 steps): 9 to 10 s each on 16 vCPUs (AMD EPYC).", "r²SCAN relaxation in a fixed cell for the elastic constants, 3 runs (9 atoms, 128 k-points): from 11 s (1 step) to 20 s (4 steps) on 4 vCPUs (AMD EPYC), summing to 47 s.", "Together these used 8.2 vCPU-minutes."]}}